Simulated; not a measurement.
{"formula": "NiTiSnS3", "space_group": "P2_1/m", "property": "refractive index and optical absorption", "method": {"name": "r²SCAN by independent particles, moved to HSE06's gap, without excitons, local fields, phonons or spin–orbit coupling", "program": "dft"}, "notes": ["Coordinates of k are in the reciprocal axes of the conventional cell."], "caution": "Some of these results are doubtful; see the notes after them.", "values": {"refractive_index_at_589_nm": null, "onset_of_direct_absorption_at_1_per_μm_eV": null}, "structure": {"cell": {"a": 7.473, "b": 3.529, "c": 9.169, "beta": 109.51}, "sites": [["Ni", "2e", 0.0557, 0.25, 0.1178], ["Ti", "2e", 0.6799, 0.25, 0.6569], ["Sn", "2e", 0.1988, 0.25, 0.8214], ["S", "2e", 0.0987, 0.25, 0.3667], ["S", "2e", 0.554, 0.25, 0.366], ["S", "2e", 0.7579, 0.25, 0.9308]], "relaxed_in": "r²SCAN", "starting_structure": "a calculated one from the Alexandria database"}, "ground_state": {"method": "r²SCAN", "program": "dft", "energy_above_hull_meV_per_atom": 96, "magnetic_order": "none"}, "notes_on_the_results": {"notes": ["The unshifted direct gap is under 0.15 eV. The dipoles grow as one over that gap, and a shift doesn't shrink them, so the absorption near the edge can be far too high. So none of the figures in these notes is given as a value.", "Optical spectrum by independent particles, in the DFT code with r²SCAN, without excitons, local fields, phonons or spin–orbit coupling. Every transition is moved up by 0.47 eV, which makes the least direct gap 0.58 eV, as in HSE06. The band gap in HSE06 is 0.55 eV, and without phonons nothing is absorbed between the two.", "The transition across r²SCAN's least direct gap, at a point near k = (0.12, 0, −0.26), is weak: its Kane energy 2|p|²/m is 0.02 eV, as a mean over polarisations. The first one at that point whose mean Kane energy is 1 eV or more lies 2.39 eV higher.", "Averaged over polarisations, absorption reaches 1 per μm (10⁴ cm⁻¹) at 0.67 eV, which is 0.12 eV above the band gap of 0.55 eV, and 10 per μm at 1.37 eV. At 589 nm (2.10 eV) it is 42 per μm.", "Some polarisation reaches 1 per μm at 0.58 eV, and at 1.05 eV all of them do, a spread of 0.46 eV. The first polarisation lies along b and the last at 29° from a, 90° apart. In between, the strongest absorption falls back to 2.0 per μm, at 0.84 eV.", "Up to 8 eV, the mean ε₂, smoothed by 0.1 eV, has peaks of 19 at 1.8 eV and 12 at 3.7 eV.", "With the ions held, the mean permittivity is 16.81 in the static limit, for a long-wave index of 4.10 and a birefringence of 0.916. At 589 nm the mean refractive index is 3.35 (3.05 at 44° from c, 3.63 along b and 3.67 at 24° from a), with a birefringence of 0.620. That photon's energy lies above the direct gap, so the index there is the real part of a complex one, and can change fast with the wavelength. The mean index doesn't rise from 656 nm to 486, where it is 4.12 and 3.15, so it has no Abbe number.", "Sunlight (AM1.5G) offers 64.9 mA/cm² above the band gap of 0.55 eV, of which a film 500 nm thick on a mirror, with no reflection at its front, absorbs 59.1. With only the radiative loss of a perfect absorber with that gap, the film's efficiency would be 15.4%.", "The shift exceeds the gap that it corrects, so the strength of the absorption near the edge is uncertain. Local fields would lower the index and the absorption most for light polarised perpendicular to its layers.", "The remaining notes are on the crystal's structure and ground state.", "In r²SCAN, a gap as narrow as this crystal's is often half the real one, or less."], "on_the_method": {"known_error": "Our tests don't cover a spectrum that fails its checks."}}, "run_times": {"this_property": ["HSE06 single point with band energies, 3 runs (12 atoms, 70 k-points): from 19 s to 76 s (both of those: bands at 9 k-points) on 16 vCPUs, summing to 2.3 min.", "HSE06 single point (12 atoms, 70 k-points): 14 s on 16 vCPUs (AMD EPYC).", "r²SCAN single point with independent-particle optics (12 atoms, 140 k-points, 70-point k-mesh for the optics, 127 bands, k·p interpolation between the k-points): 93 s on 4 vCPUs (Intel Xeon).", "r²SCAN single point with independent-particle optics (12 atoms, 140 k-points, 1 k-point for the optics, 35 empty bands): 53 s on 4 vCPUs (Intel Xeon).", "Together these used 50 vCPU-minutes."]}}